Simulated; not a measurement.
{"formula": "ThTe2I2", "space_group": "C2/m", "property": "refractive index and optical absorption", "method": {"name": "r²SCAN+rVV10 by independent particles, moved to HSE06's gap, without excitons, local fields, phonons or spin–orbit coupling", "program": "dft", "known_error": "In our tests on 54 crystals with direct gaps over 1.2 eV, it missed the refractive index measured below the gap by 3% on average, while Abbe numbers were about a quarter too high, and absorption near the edge was often only half the measured."}, "notes": ["Local fields would lower the index and the absorption most for light polarised perpendicular to its layers. In our tests on four layered semiconductors, that index less the one within the layers was 0.2 to 0.6 too high, so a large birefringence may be half the real one, and a small one many times too small or of the wrong sign. If p, d or f levels of Te and I form a band edge, spin–orbit coupling mixes them, which can brighten a weak or forbidden transition, though not one that parity forbids, and can shrink the spread between polarisations.", "The onsets share the error of HSE06's gap. In our tests on 150 semiconductors to which it gave 1 to 4 eV, HSE06 missed the measured gap by 0.3 eV on average, and was up to about 1 eV too narrow in ionic ones.", "Coordinates of k are in the reciprocal axes of the conventional cell."], "caution": "Some of these results are doubtful; see the notes after them.", "values": {"refractive_index_at_long_wavelengths": 2.58, "electronic_permittivity": 6.68, "refractive_index_at_589_nm": 3.12, "refractive_index_at_589_nm_by_polarisation": {"at 53° from c": 2.65, "along b": 2.68, "at 33° from a": 3.86}, "birefringence_at_long_wavelengths": 0.498, "birefringence_at_589_nm": 1.203, "abbe_number": null, "onset_of_direct_absorption_at_1_per_μm_eV": 2.04, "onset_above_band_gap_eV": 0.61, "onset_of_direct_absorption_at_10_per_μm_eV": 2.87, "direct_absorption_at_589_nm_per_μm": 2.1, "efficiency_of_an_ideal_solar_cell_0.5_μm_thick_by_direct_absorption_percent": 18.7}, "structure": {"cell": {"a": 7.664, "b": 14.415, "c": 7.757, "beta": 110.69}, "sites": [["Th", "4g", 0, 0.1422, 0], ["Te", "4i", 0.1324, 0, 0.3424], ["Te", "4i", 0.3439, 0, 0.1215], ["I", "8j", 0.2294, 0.2081, 0.745]], "relaxed_in": "r²SCAN+rVV10", "starting_structure": "a measured one from the Crystallography Open Database"}, "ground_state": {"method": "r²SCAN+rVV10", "program": "dft", "energy_above_hull_meV_per_atom": 0, "magnetic_order": "none"}, "notes_on_the_results": {"notes": ["Every transition is moved up by 0.44 eV, which makes the least direct gap 1.49 eV, as in HSE06. The band gap in HSE06 is 1.43 eV, and without phonons nothing is absorbed between the two.", "The transition across r²SCAN+rVV10's least direct gap, at a point near k = (0.5, 0, −0.51), is weak: its Kane energy 2|p|²/m is 0.05 eV, as a mean over polarisations. The first transition at that point whose mean Kane energy is 1 eV or more lies 1.96 eV higher.", "Direct absorption that is under 1 per μm, but can still matter in a thick piece, begins at the least direct gap of 1.49 eV.", "Some polarisation reaches 1 per μm at 1.92 eV, and at 2.54 eV all of them do, a spread of 0.62 eV.", "Up to 8 eV, the mean ε₂, smoothed, has peaks of 1.9 at 2.3 eV, 8.2 at 3.7 eV and 8.2 at 5.5 eV.", "Light of 589 nm lies above the direct gap, so the index there is the real part of a complex one, which we haven't tested and which can change fast with the wavelength. The mean index rises by 0.0613 from 656 to 486 nm, for an Abbe number of 34.7, which doesn't count, since the crystal absorbs at or near those wavelengths.", "Sunlight (AM1.5G) offers 31.5 mA/cm² above the band gap of 1.43 eV, of which a film 500 nm thick on a mirror, with no reflection at its front, absorbs 18.1. With only the radiative loss of a perfect absorber with that gap, a film's efficiency would be 18.7%.", "Spin–orbit coupling, which is left out, narrows the least direct gap by 0.14 eV, and may move the onsets by as much.", "The remaining notes are on the crystal's structure and ground state.", "At its size, the gap in r²SCAN+rVV10 is typically 20 to 40% too narrow, by our tests, and can be under half the real one."]}, "run_times": {"this_property": ["HSE06 single point with band energies (10 atoms, 36 k-points, bands at 2 k-points): 97 s on 16 vCPUs (AMD EPYC).", "r²SCAN+rVV10 single point with independent-particle optics, 2 runs (10 atoms, 48 k-points): 48 s (1 k-point for the optics, 43 empty bands) and 23 min (91 empty bands) on 4 vCPUs (AMD EPYC).", "Together these used 2.0 vCPU-hours."]}}